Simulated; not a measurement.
{"formula": "C17H16N2O4S", "space_group": "P-1", "property": "spin–orbit splittings at the band edges", "method": {"name": "r²SCAN with spin–orbit coupling", "program": "dft", "known_error": "In our tests on 11 semiconductors with no atom heavier than tellurium, r²SCAN's split-off energies were typically 5% under the measured ones (in Carrier and Wei, arXiv:cond-mat/0403409), while its gaps are usually too narrow, and its spin splittings have had only one test against measurement (Sakano et al., arXiv:1205.3005)."}, "notes": ["The bands, and so the gap, were made self-consistent with spin–orbit coupling, with no atom moved.", "The crystal has an inversion, which with time reversal keeps every level twofold, so no band's spins are split.", "Coordinates of k are in the reciprocal axes of the conventional cell.", "The remaining notes are on the crystal's structure and ground state.", "In a crystal of molecules, the gap in r²SCAN+rVV10 was typically 35 to 45% narrower than by G₀W₀ in our tests."], "values": {"r²SCAN_gap_without_the_coupling_eV": 2.15, "r²SCAN_gap_with_the_coupling_eV": 2.15, "valence_top_at": "zone-boundary point k = (0, 0.5, 0.5)", "conduction_bottom_at": "zone-boundary point k = (0.5, 0, 0.5)", "valence_spin_splitting_meV": 0, "valence_spin_splitting_coefficient_α_eV_Å": 0, "conduction_spin_splitting_meV": 0, "conduction_spin_splitting_coefficient_α_eV_Å": 0}, "structure": {"cell": {"a": 7.609, "b": 9.223, "c": 11.613, "alpha": 70.34, "beta": 78.39, "gamma": 78.15}, "sites": [["C", "2i", 0.0136, 0.4155, 0.2264], ["C", "2i", 0.098, 0.2989, 0.1592], ["C", "2i", 0.1075, 0.5966, 0.5632], ["C", "2i", 0.1175, 0.5505, 0.1937], ["C", "2i", 0.2054, 0.0438, 0.9231], ["C", "2i", 0.2116, 0.0449, 0.8026], ["C", "2i", 0.2084, 0.0227, 0.5518], ["C", "2i", 0.2483, 0.4737, 0.6159], ["C", "2i", 0.2894, 0.4566, 0.7365], ["C", "2i", 0.2825, 0.916, 0.1389], ["C", "2i", 0.2927, 0.9173, 1.0084], ["C", "2i", 0.3048, 0.9181, 0.7637], ["C", "2i", 0.3085, 0.9156, 0.6382], ["C", "2i", 0.3517, 0.384, 0.5453], ["C", "2i", 0.3888, 0.7924, 0.9686], ["C", "2i", 0.394, 0.792, 0.8486], ["C", "2i", 0.4076, 0.8198, 0.4837], ["H", "2i", 0.0108, 0.21, 0.1822], ["H", "2i", 0.0538, 0.6312, 0.2456], ["H", "2i", 0.1132, 0.358, 0.0598], ["H", "2i", 0.1252, 0.6116, 0.0949], ["H", "2i", 0.1105, 0.1232, 0.5596], ["H", "2i", 0.1304, 0.1421, 0.952], ["H", "2i", 0.1419, 0.1444, 0.7384], ["H", "2i", 0.1629, 0.9929, 0.1642], ["H", "2i", 0.2315, 0.2451, 0.1851], ["H", "2i", 0.2553, 0.5072, 0.2157], ["H", "2i", 0.276, 0.799, 0.2032], ["H", "2i", 0.3204, 0.3987, 0.4546], ["H", "2i", 0.4021, 0.956, 0.1504], ["H", "2i", 0.4594, 0.6944, 0.0333], ["H", "2i", 0.4645, 0.6927, 0.8196], ["H", "2i", 0.4788, 0.7347, 0.332], ["O", "2i", 0.0029, 0.3332, 0.3568], ["O", "2i", 0.0879, 0.647, 0.4546], ["O", "2i", 0.1663, 0.5295, 0.8075], ["O", "2i", 0.4295, 0.3841, 0.7765], ["N", "2i", 0.4204, 0.7994, 0.5981], ["N", "2i", 0.4905, 0.2748, 0.5836], ["S", "2i", 0.2565, 0.9792, 0.4162]], "relaxed_in": "r²SCAN+rVV10", "starting_structure": "a measured one from the Crystallography Open Database"}, "ground_state": {"method": "r²SCAN+rVV10", "program": "dft", "energy_above_hull_meV_per_atom": 198, "magnetic_order": "none"}, "notes_on_the_results": {"notes": ["Without the coupling, neither edge is a threefold level that lies clear of the other bands, so no split-off energy is given.", "The remaining notes are on the crystal's structure and ground state.", "Its volume ends 7% smaller than in the measured structure from which it began. The calculation leaves out thermal and zero-point expansion."]}, "run_times": {"this_property": ["r²SCAN single point, 2 runs (80 atoms): 14 s (18 k-points) and 51 s (60 k-points) on 16 vCPUs (Intel Xeon).", "r²SCAN single point with band energies, 2 runs (80 atoms, 18 k-points): 53 s (bands at 38 k-points) and 1.9 min (bands at 95 k-points) on 16 vCPUs (Intel Xeon).", "r²SCAN+SOC single point with band energies (80 atoms, 18 k-points, with a search for the band edges over many further k-points): 54 s on 16 vCPUs (Intel Xeon).", "Together these used 76 vCPU-minutes."]}}